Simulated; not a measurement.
{"formula": "TlCrP2S7", "space_group": "C2", "property": "refractive index and optical absorption", "method": {"name": "r²SCAN by independent particles, moved to HSE06's gap, without excitons, local fields, phonons or spin–orbit coupling", "program": "dft", "known_error": "We have no test on magnets, and in our tests on 54 other crystals with direct gaps over 1.2 eV, it missed the refractive index measured below the gap by 3% on average."}, "notes": ["In a magnet one shift for all transitions is crude, and those within an ion's own shell, which colour many such crystals, are missing. If p, d or f levels of Tl form a band edge, spin–orbit coupling mixes them, which can brighten a weak or forbidden transition, though not one that parity forbids, and can shrink the spread between polarisations.", "HSE06 can open a false gap in a magnetic chalcogenide, pnictide or intermetallic compound of V, Cr, Fe, Co or Ni that is really a metal, or make a real gap far too wide: in one of our tests three times the measured one.", "The onsets share the error of HSE06's gap. In our tests on 44 magnetic insulators of 3d metals, HSE06 missed the measured gap, mostly an edge of absorption, by 0.7 eV on average, and was usually too wide.", "The remaining notes are on the crystal's structure and ground state.", "r²SCAN can choose the wrong magnetic order, or give one to a crystal that really has none."], "caution": "The crystal's structure or ground state is in some doubt; see the notes after the results.", "values": {"refractive_index_at_long_wavelengths": 2.4, "electronic_permittivity": 5.78, "refractive_index_at_589_nm": 2.56, "refractive_index_at_589_nm_by_polarisation": {"perpendicular to the ab plane": 2.44, "along b": 2.57, "along a": 2.66}, "birefringence_at_long_wavelengths": 0.165, "birefringence_at_589_nm": 0.219, "abbe_number": 11, "onset_of_direct_absorption_at_1_per_μm_eV": 2.96, "onset_above_band_gap_eV": 0.09, "onset_of_direct_absorption_at_10_per_μm_eV": 3.25, "direct_absorption_at_589_nm_per_μm": 0, "efficiency_of_an_ideal_solar_cell_0.5_μm_thick_by_direct_absorption_percent": 4.9}, "structure": {"cell": {"a": 8.573, "b": 9.659, "c": 6.368, "beta": 96.98}, "sites": [["Tl", "2a", 0, 0, 0], ["Cr", "2b", 0, 0.6089, 0.5], ["P", "4c", 0.2022, 0.2625, 0.5787], ["S", "2b", 0, 0.1333, 0.5], ["S", "4c", 0.1453, 0.4366, 0.7259], ["S", "4c", 0.1628, 0.6373, 0.219], ["S", "4c", 0.1798, 0.779, 0.6762]], "relaxed_in": "r²SCAN", "starting_structure": "a calculated one from the Open Quantum Materials Database"}, "ground_state": {"method": "r²SCAN", "program": "dft", "energy_above_hull_meV_per_atom": 0, "magnetic_order": "antiferromagnetic"}, "notes_on_the_results": {"notes": ["Every transition is moved up by 0.76 eV, which makes the least direct gap 2.91 eV, as in HSE06. The band gap in HSE06 is 2.88 eV, and without phonons nothing is absorbed between the two.", "The transition across r²SCAN's least direct gap is weak: its Kane energy 2|p|²/m is 0.01 eV, as a mean over polarisations. The first transition at that point whose mean Kane energy is 1 eV or more lies 1.23 eV higher.", "Some polarisation reaches 1 per μm at 2.95 eV, and at 3.11 eV all of them do, a spread of 0.16 eV. The first polarisation lies along b and the last at 37° from c, 90° apart.", "Up to 10 eV, the mean ε₂, smoothed by 0.1 eV, has a peak of 7.6 at 5.8 eV.", "Sunlight (AM1.5G) offers 2.6 mA/cm² above the band gap of 2.88 eV, of which a film 500 nm thick on a mirror, with no reflection at its front, absorbs 2.1. With only the radiative loss of a perfect absorber with that gap, a film's efficiency would be 4.9%.", "The remaining notes are on the crystal's structure and ground state.", "Without a U, the gap in r²SCAN of a compound with moments on an open d shell can be several times too narrow."]}, "run_times": {"this_property": ["HSE06 single point with band energies (22 atoms, 16 k-points, bands at 5 k-points, spin-polarised): 48 s on 16 vCPUs (Intel Xeon).", "r²SCAN single point with independent-particle optics (22 atoms, 80 k-points, 40-point k-mesh for the optics, 186 bands, k·p interpolation between the k-points, spin-polarised): 2.6 min on 16 vCPUs (Intel Xeon).", "r²SCAN single point with independent-particle optics (22 atoms, 80 k-points, 1 k-point for the optics, 48 empty bands, spin-polarised): 67 s on 16 vCPUs (Intel Xeon).", "Together these used 72 vCPU-minutes."]}}